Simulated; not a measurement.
{"formula": "BeZnSi2P4", "space_group": "I-4", "property": "refractive index and optical absorption", "method": {"name": "r²SCAN by independent particles, moved to HSE06's gap, without excitons, local fields, phonons or spin–orbit coupling", "program": "dft", "known_error": "In our tests on 54 crystals with direct gaps over 1.2 eV, it missed the refractive index measured below the gap by 3% on average, while Abbe numbers were about a quarter too high, and absorption near the edge was often only half the measured."}, "notes": ["The onsets share the error of HSE06's gap. In our tests on 150 semiconductors to which it gave 1 to 4 eV, HSE06 missed the measured gap by 0.3 eV on average, and was up to about 1 eV too narrow in ionic ones.", "The remaining notes are on the crystal's structure and ground state.", "The gap in r²SCAN is typically 20 to 30% too narrow, by our tests."], "caution": "Some of these results are doubtful; see the notes after them.", "structure": {"cell": {"a": 5.242, "c": 10.355}, "sites": [["Be", "2a", 0, 0, 0], ["Zn", "2c", 0, 0.5, 0.25], ["Si", "2b", 0, 0, 0.5], ["Si", "2d", 0, 0.5, 0.75], ["P", "8g", 0.2372, 0.2518, 0.8803]], "relaxed_in": "r²SCAN", "starting_structure": "a calculated one from the Open Quantum Materials Database"}, "values": {"refractive_index_at_long_wavelengths": 2.97, "electronic_permittivity": 8.83, "refractive_index_at_589_nm": 3.23, "refractive_index_at_589_nm_by_polarisation": {"across c": 3.22, "along c": 3.25}, "birefringence_at_long_wavelengths": 0.02, "birefringence_at_589_nm": 0.03, "abbe_number": null, "onset_of_direct_absorption_at_1_per_μm_eV": 2.93, "onset_above_band_gap_eV": 0.97, "onset_of_direct_absorption_at_10_per_μm_eV": 3.59, "direct_absorption_at_589_nm_per_μm": 0.069, "efficiency_of_an_ideal_solar_cell_0.5_μm_thick_by_direct_absorption_percent": 6.7}, "ground_state": {"method": "r²SCAN", "program": "dft", "energy_above_hull_meV_per_atom": 10, "magnetic_order": "none"}, "notes_on_the_results": {"notes": ["Every transition is moved up by 0.40 eV, which makes the least direct gap 1.97 eV, as in HSE06. That is also its band gap.", "The transition across r²SCAN's least direct gap, at Γ, is forbidden or nearly so: its Kane energy 2|p|²/m is under 0.01 eV. The first transition at that point whose mean Kane energy is 1 eV or more lies 2.09 eV higher.", "Direct absorption that is under 1 per μm, but can still matter in a thick piece, begins at the least direct gap of 1.97 eV.", "The polarisations' onsets lie close together: their spread, from where one reaches 1 per μm to where all do, is 0.01 eV.", "Up to 9 eV, the mean ε₂, smoothed, has a peak of 22 at 5.0 eV.", "Light of 589 nm lies above the direct gap, so the index there is the real part of a complex one, which we haven't tested and which can change fast with the wavelength. The mean index rises by 0.2161 from 656 to 486 nm, for an Abbe number of 10.3, which doesn't count, since the crystal absorbs at or near those wavelengths.", "Sunlight (AM1.5G) offers 15.4 mA/cm² above the band gap of 1.97 eV, of which a film 500 nm thick on a mirror, with no reflection at its front, absorbs 4.4. With only the radiative loss of a perfect absorber with that gap, a film's efficiency would be 6.7%."]}, "run_times": {"this_property": ["HSE06 single point with band energies (8 atoms, 75 k-points, bands at 4 k-points): 31 s on 16 vCPUs (Intel Xeon).", "r²SCAN single point with independent-particle optics, 2 runs (8 atoms, 128 k-points): 7 s (1 k-point for the optics, 13 empty bands) and 43 s (29 empty bands) on 4 vCPUs (AMD EPYC).", "Together these used 12 vCPU-minutes."]}}